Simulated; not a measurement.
{"formula": "In13Bi3", "space_group": "Amm2", "property": "relaxed structure and formation energy", "method": {"name": "r²SCAN", "program": "dft", "known_error": "On alloys and other crystals with few anions or none in our tests, it missed measured formation enthalpies by 0.05 eV per atom and volumes by 1.5% on average. Its competing phases and elements may have used any of our builds. Put on one zero, their energies agreed within 0.13 meV per atom in nine of ten, but about one magnetic run in fifty ended in another state."}, "notes": ["DFT took every step of the relaxation. No distortion of lower symmetry was looked for, except any that an order of spins or orbitals brings, so the crystal may be unstable against one.", "The hull is built from a list of measured and predicted phases of these elements, in the same method. Most of those were relaxed by a learned potential and then loosely by DFT, which in a few left the potential's cell as it was.", "Without spin–orbit coupling, which lowers free atoms of Tl, Pb, Bi and Po, the cohesive energy is too high.", "The states at the Fermi level are averaged over about 0.1 eV.", "A label such as In1 counts that element's sites, in the structure's order."], "caution": "Some of these results are doubtful; see the notes after them.", "values": {"formation_energy_eV_per_atom": 0.034, "energy_above_hull_meV_per_atom": 78, "cohesive_energy_eV_per_atom": 2.34, "band_gap_eV": 0.0, "states_at_fermi_level_per_eV_per_atom": 0.39, "unenhanced_sommerfeld_coefficient_mJ_per_K2_per_mol_of_atoms": 0.93, "density_g_per_cm3": 7.89, "volume_Å3_per_atom": 27.87, "magnetic_order": "none", "formation_energy_with_spin_orbit_eV_per_atom": 0.031, "band_gap_with_spin_orbit_eV": 0.0, "states_at_fermi_level_with_spin_orbit_per_eV_per_atom": 0.4, "dimensions_of_bonding": 3, "is_polar": true, "nearest_neighbours_Å": {"In–In": 3.18, "In–Bi": 3.19}, "neighbours": {"In1 and In2": "8 In at 3.18 to 3.53 Å and 2 Bi at 3.19 to 3.33 Å", "In3": "10 In at 3.21 to 3.64 Å and 2 Bi at 3.34 Å [cuboctahedron]", "In4": "1 Bi at 3.21 Å and 11 In at 3.21 to 3.61 Å", "In5": "8 In at 3.18 to 3.61 Å and 2 Bi at 3.35 Å", "In6": "8 In at 3.24 to 3.64 Å and 4 Bi (1 at 3.33, 1 at 3.62 and 2 at 3.72 Å) [cuboctahedron]", "In7": "9 In at 3.24 to 3.53 Å and 3 Bi (1 at 3.43, 1 at 3.48 and 1 at 3.57 Å) [cuboctahedron]", "Bi1": "10 In at 3.21 to 3.62 Å and 2 Bi at 3.53 Å [cuboctahedron]", "Bi2": "11 In at 3.19 to 3.72 Å and 1 Bi at 3.53 Å"}, "lowest_mixture_of_other_formulas": [{"formula": "In", "space_group": "Cmce", "share_of_atoms": 0.625, "formation_energy_eV_per_atom": -0.019, "lies_below_the_elements_reference": true, "structure_is_by_analogy": true}, {"formula": "InBi", "space_group": "F-43m", "share_of_atoms": 0.375, "formation_energy_eV_per_atom": -0.087, "structure_is_from": "the Materials Project"}], "energy_above_that_mixture_meV_per_atom": 78, "lower_form_from_a_second_start": {"space_group": "Amm2", "cell": {"a": 8.336, "b": 11.657, "c": 9.319}, "sites": [["In", "2a", 0, 0, 0.0074], ["In", "2a", 0, 0, 0.56], ["In", "2b", 0.5, 0, 0.4972], ["In", "4c", 0.2066, 0, 0.2856], ["In", "4d", 0, 0.2385, 0.1687], ["In", "4e", 0.5, 0.2604, 0.1674], ["In", "8f", 0.2428, 0.2463, 0.4194], ["Bi", "2b", 0.5, 0, 1.0771], ["Bi", "4c", 0.2712, 0, 0.7903]]}}, "structure": {"cell": {"a": 9.307, "b": 10.437, "c": 9.181}, "sites": [["In", "2a", 0, 0, 0.0074], ["In", "2a", 0, 0, 0.4396], ["In", "2b", 0.5, 0, 0.5], ["In", "4c", 0.2802, 0, 0.2307], ["In", "4d", 0, 0.2397, 0.2262], ["In", "4e", 0.5, 0.2549, 0.2296], ["In", "8f", 0.2518, 0.2512, 0.4767], ["Bi", "2b", 0.5, 0, 0.9616], ["Bi", "4c", 0.2102, 0, 0.7139]], "relaxed_in": "r²SCAN", "before_relaxation": {"source": "a calculated one from the Alexandria database", "space_group": "Amm2", "cell": {"a": 9.823, "b": 9.634, "c": 9.646}, "sites": [["In", "2a", 0, 0, 0], ["In", "2a", 0, 0, 0.4809], ["In", "2b", 0.5, 0, 0.4995], ["In", "4c", 0.2603, 0, 0.2413], ["In", "4d", 0, 0.2445, 0.2408], ["In", "4e", 0.5, 0.2482, 0.2385], ["In", "8f", 0.2508, 0.2469, 0.4922], ["Bi", "2b", 0.5, 0, 0.9765], ["Bi", "4c", 0.2373, 0, 0.7459]]}}, "notes_on_the_results": {"notes": ["The values with spin–orbit coupling rest on a further run, with no atom moved. All the others leave it out. The coupling's change in the states at the Fermi level is only rough, above all near a band's edge, since its tetrahedra aren't corrected for the bands' curvature.", "Started from a learned potential's guess instead, DFT relaxes the crystal into another form, with space group Amm2 and 28.30 Å³ per atom, which is 7 meV per atom lower, and which the energy above the hull doesn't count.", "Neighbours in that form: In1 has 2 Bi at 3.03 Å and 8 In (2 at 3.11, 2 at 3.16 and 4 at 3.68 Å). In2 has 4 In (2 at 3.08 and 2 at 3.21 Å) and 2 Bi at 3.12 Å. In3 has 8 In (2 at 3.14, 2 at 3.21 and 4 at 3.66 Å) and 2 Bi at 3.33 Å. In4 has 8 In at 3.08 to 3.45 Å and 1 Bi at 3.12 Å. In5 has 8 In at 3.09 to 3.45 Å. In6 has 3 Bi (1 at 3.15 and 2 at 3.57 Å) and 5 In (2 at 3.15, 2 at 3.18 and 1 at 3.21 Å). In7 has 8 In (5 at 3.09 to 3.18 and 3 at 3.66 to 3.75 Å) and 1 Bi at 3.20 Å. Bi1 has 4 In (2 at 3.12 and 2 at 3.15 Å) and 2 Bi at 3.28 Å. Bi2 has 7 In at 3.03 to 3.57 Å and 1 Bi at 3.28 Å.", "The other values and the later notes are of the crystal, and not of that form.", "The formation energy is relative to tetragonal In and rhombohedral Bi.", "The InBi in the mixture lies 63 meV per atom below a measured form, which is in space group P4/nmm (COD 9008957).", "Another structure of this formula, one from Alexandria in space group Amm2 too, lies 4 meV per atom below the crystal, which counts as a tie, and has nearly the same volume.", "No lower state came from starting with parallel or opposed spins."]}, "run_times": {"relaxation_and_ground_state": ["The learned potential PET-MAD, first guess at the structure, which DFT may not use (16 atoms): 16 s on 4 vCPUs (AMD EPYC).", "r²SCAN single point, 5 runs (16 atoms): from 18 s (72 k-points, light settings) to 33 s (32 k-points, spin-polarised) on 4 vCPUs (AMD EPYC), summing to 2.1 min.", "r²SCAN single point, 10 runs: from 12 s (16 atoms, 72 k-points, spin-polarised, light settings) to 37 s (16 atoms, 192 k-points) on 16 vCPUs, summing to 3.3 min.", "r²SCAN relaxation, 7 runs (16 atoms): from 13 s (96 k-points, 2 steps) to 67 s (192 k-points, 11 steps) on 16 vCPUs, summing to 4.2 min.", "r²SCAN single point with band energies (16 atoms, 108 k-points, bands at 109 k-points): 32 s on 16 vCPUs (AMD EPYC).", "r²SCAN single point with density of states (16 atoms, 64 k-points, 512-point k-mesh for the density of states): 22 s on 16 vCPUs (AMD EPYC).", "r²SCAN+SOC single point with density of states (16 atoms, 64 k-points, 512-point k-mesh for the density of states): 86 s on 16 vCPUs (AMD EPYC).", "Together these used 2.8 vCPU-hours."]}}